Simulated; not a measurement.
{"formula": "BeAl2SiN4", "space_group": "I-42m", "property": "point defect", "of": {"defect": "Si vacancy"}, "method": {"name": "r²SCAN supercell at one k-point, searched from several starting structures in PBEsol, corrected for its size, and set against HSE06's band edges", "program": "VASP 6.6.1, with our DFT code for the band edges and the permittivity, and pydefect 0.10.1 for the correction", "known_error": "This sort of defect wasn't checked systematically, but donors' levels deeper than 0.1 eV were 0.4 eV from measured ones on average, and anion vacancies' 0.6 eV, and localised holes were up to 0.8 eV too deep; formation energies were 0.5 eV off for Schottky and Frenkel pairs, nearly all in halides, and a like calculation of neutral oxygen vacancies was 0.8 eV off."}, "notes": ["Charges from +4 to −4 were calculated, in a supercell of 96 atoms whose images lie 9.9 Å apart. There, at one mean-value k-point, away from Γ, VASP relaxed 55 defect structures with PBEsol, and then, with r²SCAN, the best at each charge that the defect held. A relaxation stops, often at its first step in the second functional, once it is predicted to gain under 4 meV more in the first or 8 meV in the second, and that gain is counted. One that runs out of steps may have up to 50 meV left. The size correction (after Kumagai and Oba) uses a static permittivity of 8.1 to 8.8 by axis.", "Aligned by the mean electrostatic potential, HSE06's valence-band top lies 0.69 eV below r²SCAN's, and its conduction-band bottom 0.03 eV below r²SCAN's, whose gap is 4.03 eV with the supercell's settings. Unless it is said below, a deep level stays put while those edges move, so its depth changes by that edge's shift.", "At a charge of −2 or above, the vacancy's holes can bond the anions around it in many ways. So further starting structures brought those anions together, or moved one towards the empty site. The most promising new structures, if any, were also relaxed in r²SCAN, and count where it finds them clearly lower. A still lower one isn't ruled out.", "The remaining notes are on the crystal's structure and ground state.", "The gap in r²SCAN is typically 20 to 30% too narrow, by our tests."], "caution": "Some of these results are doubtful; see the notes after them.", "structure": {"cell": {"a": 4.22, "c": 8.446}, "sites": [["Be", "2a", 0, 0, 0], ["Al", "4d", 0, 0.5, 0.25], ["Si", "2b", 0, 0, 0.5], ["N", "8i", 0.2435, 0.2435, 0.3831]], "relaxed_in": "r²SCAN", "starting_structure": "a calculated one from the Alexandria database"}, "values": {"host_band_gap_eV": 4.69, "stable_charges": null, "transition_levels": [{"charges": "+4/+3", "above_valence_band_eV": 0.99, "below_conduction_band_eV": 3.7}, {"charges": "+3/+2", "above_valence_band_eV": 1.19, "below_conduction_band_eV": 3.5}, {"charges": "+2/0", "above_valence_band_eV": null, "below_conduction_band_eV": null}, {"charges": "0/-1", "above_valence_band_eV": null, "below_conduction_band_eV": null}, {"charges": "-1/-2", "above_valence_band_eV": 3.34, "below_conduction_band_eV": 1.35}, {"charges": "-2/-3", "above_valence_band_eV": null, "below_conduction_band_eV": null}, {"charges": "-3/-4", "above_valence_band_eV": 4.57, "below_conduction_band_eV": 0.12, "kind": "hole localised at the defect"}], "formation_energy_with_fermi_level_at_valence_band_top_eV": {"+4": 2.48, "+3": 3.46, "+2": 4.65, "+1": 6.77, "0": null, "-1": 10.58, "-2": 13.93, "-3": 17.75, "-4": 22.33}, "formation_energy_with_fermi_level_in_mid_gap_eV": 8.24, "growth_for_these_energies": {"favours_the_defect": "most", "chemical_potentials_from_elements_at_0_K_eV": {"Si": -2.19}, "in_equilibrium_with": ["the phases into which the crystal would decompose, in its place", "N₂ gas at 1000 K and 1 bar", "solid BeSiN₂ from the Materials Project", "solid Be₃N₂ from the Materials Project"]}, "opposite_growth": {"chemical_potentials_from_elements_at_0_K_eV": {"Si": 0.0}, "in_equilibrium_with": ["the phases into which the crystal would decompose, in its place", "elemental Si"], "adds_to_formation_energy_eV": 2.19}, "unpaired_electrons": {"+4": 0, "+3": 1, "+2": 0, "0": 0, "-1": 3, "-2": 2, "-3": 1, "-4": 0}, "capture_of_a_carrier": {"charge_before": 2, "captures": "electron", "zero_phonon_line_eV": 2.57, "relaxation_energy_eV": 0.91, "mean_phonon_energy_meV": 66, "huang_rhys_factor": 13.7, "classical_barrier_to_nonradiative_capture_eV": 0.76, "emission_peak_if_radiative_eV": 1.66, "emission_width_at_300_K_eV": 0.62}}, "ground_state": {"method": "r²SCAN", "program": "our DFT code", "energy_above_hull_meV_per_atom": 50, "magnetic_order": "none"}, "notes_on_the_results": {"notes": ["The level (−2/−3) isn't settled, since if the localised hole comes out too deep, it comes out too near the valence band. The crossing (−2/−4) doesn't depend on that, and lies 4.20 eV above the valence-band top. At the level (−3/−4) the hole is localised on a single N (one with 2 Al and 1 Be neighbours). Its energy is taken from the orbital that it empties, in the distorted cell with that orbital filled, since r²SCAN would spread it out, and moves with the valence-band top from r²SCAN to HSE06.", "At a charge of −4, its 4 nearest N (at first 1.76 Å away) move about 0.3 Å outwards. At a charge of −2, with two unpaired electrons and 63% of the atoms' spin on two N, its 4 nearest N (at first 1.76 Å away) move about 0.3 Å outwards. At a charge of −1, with three unpaired electrons and 81% of the atoms' spin on four N, its 4 nearest N (at first 1.76 Å away) move about 0.3 Å outwards. At a charge of +2, one N atom nearby moves 1.9 Å, into the empty site, and then has 3 N at 1.50 to 1.54 Å. At a charge of +3, with one unpaired electron and 51% of the atoms' spin on one N, one N atom nearby moves 2.1 Å, into the empty site, and then has 3 N at 1.42 to 1.45 Å. At a charge of −3 the defect has the localised hole. 70% of its orbital is on one N. The N's bond to Be, of 1.60 Å, lengthens by 0.07 Å, and its 2 bonds to Al, of 1.76 Å, lengthen by 0.06 Å.", "These energies put the crystal 50 meV per atom above its competing phases of other formulas, so it is taken as level with them, which narrows the chemical potentials' range or fixes them.", "At a charge of +2 the defect can capture an electron from the conduction-band bottom, which frees 2.57 eV. The atoms then move, by 1.8 amu^½ Å in mass-weighted distance, and give 0.91 eV to phonons, so the emission peaks at 1.66 eV. Of that relaxation, 0.21 eV is the correction for the cell's size, mostly for the ions' polarisation beyond it. The motion and its forces are only those within the cell. By the forces that set off that motion, the phonons' mean energy is 66 meV, and so the Huang–Rhys factor is 14. That makes the band 0.58 eV wide at half its height in the cold, and 0.62 eV at 300 K. The two states' parabolas cross 0.76 eV up, which is the classical barrier to capture without light. Any error in HSE06's gap passes into these energies. This capture is at the level (+2/+1), 2.12 eV above the valence-band top and 2.57 eV below the conduction-band bottom. That isn't among the levels above, since the state at a charge of +1 misses being stable by 0.14 eV where it comes nearest. In that state, with one unpaired electron and 52% of the atoms' spin on one N and two Al, one N atom nearby moves 1.9 Å, into the empty site, and then has 3 N at 1.51 to 1.54 Å. Stiff modes rule the phonons' mean energy, so the Huang–Rhys factor is a lower bound. In our tests in GaN, this method's emission peaks were 0.15 to 0.9 eV too low.", "The closed shell at a charge of 0 came out unstable beside a stable open one, from whose structure it wasn't started. So a lower form or spin of it may have been missed, and its energy and levels aren't settled. With the Fermi level at the conduction-band bottom, Al on Si's site and a distant vacancy of Al together cost 2.9 eV less, so there this vacancy may turn into such a pair. By this method a hole also traps itself in the perfect crystal, by 0.34 eV, so no more than the rest of its depth binds it to the defect.", "These numbers aren't settled, and are only for information. The charges that came out stable are +4, +3, +2, −1, −2, −3 and −4. With the Fermi level at the valence-band top, the formation energy came out at 9.70 eV at a charge of 0. Counted from the valence-band top, the runs put the level (+2/−1) at 1.98 eV and the level (−2/−3) at 3.83 eV.", "N₂ is taken as no richer than at 1000 K and 1 bar, and all else is at 0 K. No growth is in equilibrium with so unstable a crystal. Its own atoms' chemical potentials are on average 0.05 eV higher than those that are used, and one element's may be many times that, which would shift the formation energies, but not the levels.", "The size correction reaches 4.8 eV, so the energy at a charge of +4 and −4 is less sure. The charge +3 is stable by only 0.10 eV, which is within this method's error, so it may not be stable at all. Its structure at a charge of +4 and 0 isn't described here, and may differ by bonds that are broken or made. Each charge's spin was chosen at a k-point that splits degenerate levels, and in PBEsol unless another came close there, so a higher one may be the true one. At a charge of +2 and +3 it has in effect become N on Si's site beside a vacancy of N. No barrier to that change was calculated, so a plain vacancy may persist, with other levels. Only the nearest neighbours are listed, so longer bonds may be left out. HSE06 often makes so wide a gap too narrow, by a few tenths of an eV or, in the widest, by over 2 eV, so levels may lie further from one edge or both than is given, and one just inside the true gap may be missed. The edges' error also passes into the formation energies of charged states, and of those with a shallow or localised carrier."]}, "run_times": {"this_property": ["Our DFT code, r²SCAN single point (8 atoms, 128 k-points): 5 s on 4 vCPUs (Intel Xeon 6975P-C).", "Our DFT code, HSE06 single point with band energies (8 atoms, 75 k-points, bands at 1 k-point): 6 s on 16 vCPUs (Intel Xeon Platinum 8488C).", "Our DFT code, r²SCAN single point with band energies (8 atoms, 245 k-points, bands at 4 k-points): 7 s on 4 vCPUs (Intel Xeon Platinum 8259CL).", "Our DFT code, r²SCAN DFPT Γ-point phonons, permittivity and Born charges with their ground state (8 atoms, 128 k-points, further k-points of its own for the field's response): 20 s on 4 vCPUs (Intel Xeon Platinum 8124M).", "pydefect, finite-size charge corrections, 58 runs: 1 to 5 s each on 4 vCPUs, summing to 2.2 min.", "Its runs, timed or not, include those on the perfect crystal, and any on an element, but not those behind its hull of competing phases."]}}